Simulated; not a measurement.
{"formula": "Hf4Ir2In5", "space_group": "P2/m", "property": "optical response and colour of a metal", "method": {"name": "r²SCAN", "program": "dft", "known_error": "In our tests on 21 metals, its reflectance near 633 nm missed the measured one by 4 percentage points in the median, but by 19 to 28 in copper, TiN and AuAl₂, and in an earlier test by 38 in VN."}, "notes": ["The spectrum is that of independent particles, without local fields or spin–orbit coupling. The free electrons' damping isn't calculated, but taken as 0.1 eV. The transitions between bands are smeared by 0.1 eV, and their lifetimes, which would smooth peaks and dips, are left out.", "A reflectance is a flat surface's at normal incidence, and the colour is that of its mirror reflection in daylight. They and ε are means over polarisations. The film is free-standing and has that mean ε, and the sunlight is AM1.5G. The sphere is far smaller than the wavelength, and a value for a range is a mean over photon energy.", "The lowest plasmon is taken as the first energy at which ε₁ rises through zero with an ε₂ under 2, or under 5 if that zero is sharp. The strongest peak of energy loss can lie far higher. Over 8 eV ε₁ often grazes zero, so the plasmon can be many eV wide, and another zero could have counted. Its energy hasn't been tested against measurement."], "values": {"unscreened_plasma_energy_of_free_electrons_eV": 3.64, "least_unscreened_plasma_energy_over_polarisations_eV": 2.22, "polarisation_of_plasmon_and_onset": "in the direction in which the crystal conducts best", "lowest_plasmon_eV": 13.93, "interband_onset_eV": null, "reflectance_percent": {"450 nm": 51, "550 nm": 54, "633 nm": 55, "650 nm": 56}, "permittivity_at_633_nm": {"ε1": 0.47, "ε2": 22}, "interband_ε2": {"0.5 eV": 54, "0.75 eV": 45, "1 eV": 38, "1.25 eV": 33, "1.5 eV": 30, "2 eV": 21, "3 eV": 16, "5 eV": 12}, "colour_CIELAB": {"L*": 78, "a*": 0, "b*": 2, "C*": 3}, "sunlight_absorbed_by_an_opaque_piece_percent": 42, "daylight_through_a_10_nm_film_percent": 22, "width_of_hyperbolic_range_eV": 0.0, "absorption_of_a_small_sphere_in_water_um2_per_um3": {"400 to 700 nm": 14, "700 to 1350 nm": 4.4}, "mean_interband_ε2_from_800_to_2500_nm": 39}, "structure": {"cell": {"a": 7.584, "b": 3.252, "c": 9.352, "beta": 93.69}, "sites": [["Hf", "2m", 0.2913, 0, 0.5659], ["Hf", "2m", 0.3095, 0, 0.1449], ["Ir", "2n", 0.4172, 0.5, 0.3604], ["In", "1b", 0, 0.5, 0], ["In", "2n", 0.0337, 0.5, 0.3296], ["In", "2n", 0.3439, 0.5, 0.8627]], "relaxed_in": "r²SCAN", "starting_structure": "a calculated one, made by putting other elements into a structure from the Materials Project or the Crystallography Open Database and relaxing it with the learned potential PET-OMat"}, "ground_state": {"method": "r²SCAN", "program": "dft", "energy_above_hull_meV_per_atom": 29, "magnetic_order": "none"}, "notes_on_the_results": {"notes": ["The free electrons' plasma energy is 3.64 eV (4.8 along b, 3.5 at 27° from c and 2.2 at 23° from a). The plasmon is given for light polarised in the direction in which the crystal conducts best. That polarisation's ε₁ first rises through zero at 2.51 eV, but with an ε₂ of 17 that is too damped to count as a plasmon. The lowest zero that is sharp, or has little loss, is the plasmon at 13.93 eV.", "For light polarised in the direction in which the crystal conducts best, the ε₂ of the transitions between bands is already over 1 at 0.3 eV, the lowest energy that is looked at, so no onset is given. A clear window, in which it stays under 1 just above the plasmon, is looked for only where the plasmon lies under 5 eV.", "At 633 nm, by axis, ε is −2.0 + 21i along b, −1.1 + 21i at 18° from c and 4.5 + 25i at 15° from a.", "The absorption of a small sphere of it in water has no strong, clear peak between 0.5 and 5 eV, but rises to 44 μm² per μm³ by 5 eV. The sphere's plasmon needs ε₁ near −3.5 and a small ε₂.", "From 0.3 eV, the lowest energy that is looked at, to 2.52 eV, ε₁ is negative for one polarisation and positive for another, and that is the widest of several such stretches. But to count as hyperbolic it has to be larger in size than ε₂ in both, and no such range is 0.05 eV wide. Within that stretch it comes nearest at 0.40 eV, where ε is −85 + 83i along b and 31 + 55i at 26° from a."]}, "run_times": {"this_property": ["r²SCAN single point with independent-particle optics (11 atoms, 264 k-points, 132-point k-mesh for the optics, 200 bands, k·p interpolation between the k-points): 63 s on 16 vCPUs (AMD EPYC)."]}}